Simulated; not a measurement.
{"formula": "Y8CP3S3", "space_group": "R-3m", "property": "relaxed structure and formation energy", "method": {"name": "r²SCAN", "program": "dft", "known_error": "On compounds other than oxides and halides in our tests, it missed measured formation enthalpies by 0.06 eV per atom and volumes by 1.6% on average. Its competing phases and elements may have used any of our builds. Put on one zero, their energies agreed within 0.13 meV per atom in nine of ten, but about one magnetic run in fifty ended in another state."}, "notes": ["A learned potential took the relaxation's first steps, and DFT finished it. No distortion of lower symmetry was looked for, except any that an order of spins or orbitals brings, so the crystal may be unstable against one.", "The hull is built from a list of measured and predicted phases of these elements, in the same method. Most of those were relaxed by a learned potential and then loosely by DFT, which in a few left the potential's cell as it was.", "In our tests the cohesive energies of 22 transition metals missed by 0.4 eV per atom on average, and a compound carries its elements' errors in proportion.", "The states at the Fermi level are averaged over about 0.1 eV.", "A label such as Y1 counts that element's sites, in the structure's order.", "Our list of phases has no other structure of this formula, so none was compared."], "values": {"formation_energy_eV_per_atom": -1.78, "energy_above_hull_meV_per_atom": 40, "cohesive_energy_eV_per_atom": 5.75, "band_gap_eV": 0.0, "states_at_fermi_level_per_eV_per_atom": 0.36, "unenhanced_sommerfeld_coefficient_mJ_per_K2_per_mol_of_atoms": 0.85, "density_g_per_cm3": 4.43, "volume_Å3_per_atom": 22.79, "magnetic_order": "none", "dimensions_of_bonding": 3, "is_polar": false, "nearest_neighbours_Å": {"Y–C": 2.56, "Y–P": 2.74, "Y–S": 2.8}, "neighbours": {"Y1": "3 P at 2.74 Å and 3 S at 2.81 Å [YP₃S₃ octahedron]", "Y2": "1 C at 2.56 Å, 2 P at 2.77 Å, 2 S at 2.80 Å and 4 Y (2 at 3.60 and 2 at 3.65 Å) [YCP₂S₂ square pyramid]", "C": "6 Y at 2.56 Å", "P": "6 Y (2 at 2.74 and 4 at 2.77 Å)", "S": "6 Y (4 at 2.80 and 2 at 2.81 Å)"}, "lowest_mixture_of_other_formulas": [{"formula": "Y4P3S", "space_group": "I4/mmm", "share_of_atoms": 0.533, "formation_energy_eV_per_atom": -2.04, "structure_is_from": "Alexandria"}, {"formula": "Y3CS2", "space_group": "C2/m", "share_of_atoms": 0.4, "formation_energy_eV_per_atom": -1.829, "structure_is_by_analogy": true}, {"formula": "Y", "share_of_atoms": 0.067}], "energy_above_that_mixture_meV_per_atom": 40}, "structure": {"cell": {"a": 7.849, "c": 19.219}, "sites": [["Y", "6c", 0, 0, 0.2473], ["Y", "18h", 0.1528, 0.8472, 0.0779], ["C", "3a", 0, 0, 0], ["P", "9d", 0.5, 0, 0.5], ["S", "9e", 0.5, 0, 0]], "relaxed_in": "r²SCAN", "before_relaxation": {"source": "a calculated one from the Alexandria database", "space_group": "R-3m", "cell": {"a": 7.859, "c": 19.26}, "sites": [["Y", "6c", 0, 0, 0.2472], ["Y", "18h", 0.1525, 0.8475, 0.0777], ["C", "3a", 0, 0, 0], ["P", "9d", 0.5, 0, 0.5], ["S", "9e", 0.5, 0, 0]]}}, "notes_on_the_results": {"notes": ["Through its 3 P and 3 S, Y1 shares edges with 12 Y, and corners with 6 Y (Y–P/S–Y 180°). Through its 1 C, 2 P and 2 S, Y2 shares edges with 8 Y, and corners with 9 Y (Y–P/S/C–Y 99 to 180°).", "The formation energy is relative to hcp Y (ferromagnetic in r²SCAN, unlike the real metal; the moments lower that metal by about 40 meV per Y atom), graphite, black P (measured enthalpies usually start from red P or else from white P, which lies higher) and orthorhombic S₈.", "No lower state came from starting with parallel spins."]}, "run_times": {"relaxation_and_ground_state": ["The learned potential PET-MAD, first guess at the structure, which DFT may not use (15 atoms): 15 s on 4 vCPUs (AMD EPYC).", "r²SCAN single point, 4 runs (15 atoms): from 9 s (98 k-points, light settings) to 18 s (98 k-points, spin-polarised, light settings) on 4 vCPUs (AMD EPYC), summing to 59 s.", "r²SCAN single point (15 atoms, 7×7×7 k-mesh): 8 s on 16 vCPUs (AMD EPYC).", "r²SCAN relaxation (15 atoms, 5×5×5 k-mesh, 5 steps): 10 s on 16 vCPUs (AMD EPYC).", "r²SCAN single point with band energies (15 atoms, 5×5×5 k-mesh, bands at 91 k-points): 13 s on 16 vCPUs (AMD EPYC).", "Together these used 13 vCPU-minutes."]}}